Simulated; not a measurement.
{"material": "amorphous Ta₆₇La₃₃ oxide", "family": "optical oxide films and glasses", "design": {"base": "Ta", "second": "La", "second_percent": 33, "third": null, "third_percent": 0, "fourth": null, "fourth_percent": 0}, "nominal_atomic_percent": {"La": 10.41, "O": 68.45, "Ta": 21.14}, "method": "One cell of this glass, which learned potentials quenched from the melt and DFT then relaxed. One cell's values scatter about the glass's. Springs kept the hot anions from pairing. So fast a quench leaves more disorder than a real glass has, and the composition may really crystallise or unmix. VASP then calculated the cells in r²SCAN+rVV10 at one k-point, without spin. A cell counts as relaxed if no force is over 0.15 eV/Å. A learned potential proposes how the ions follow a strain or a field, and directions in which it slides are pinned. That can leave one cell's modulus a fifth too high. The moduli are Voigt's averages, an upper bound. Neighbours are counted within 1.32 times the cation's usual distance to its three nearest anions, and their means are over the cations. The mean bond length averages each kind of bond's median. The formation energy is from the elements' crystals and molecules, whose runs had their own cutoff and k-meshes, with no correction. The electrons' responses are plain r²SCAN's. The spectrum is of independent electrons on a finer mesh, with the empty bands raised by HSE06's shift. Tauc's line is fitted where α is 30,000 to 200,000 per cm, and no gap is given where it ends well below the cells' lowest transitions. The index is at 633 nm, from ε∞ in a finite field, with that spectrum's dispersion.", "check_against_measurements": {"summary": "Against measurements on dense films and bulk glasses of oxides and oxynitrides, this method's mean error, and its root-mean-square error in a change, were: density 1% low and 5% (45 cases); Young's modulus 18% low and 21% (29 cases); index 1% high and 3% (34 cases); dielectric constant κ 3% low and 37% (76 cases); Tauc gap 13% low and 23% (31 cases, and 1 with no value). Over amorphous materials of all sorts, they were 1% high and 2% for 50 bond lengths, and 1% high and 13% for 53 coordination numbers. No formation energy or thermal conductivity was compared.", "properties": {"density": {"bar": "met", "least_change_taken_as_resolved": "12%"}, "Young's modulus": {"bar": "missed, with an error in a change of 21% (23% among films), against a bar of 11% and 64% for predicting no change", "least_change_taken_as_resolved": "26%"}, "refractive index": {"bar": "missed, with an error in a change of 4.1% among films, against a bar of 3.5% and 19% for predicting no change", "least_change_taken_as_resolved": "7%"}, "dielectric constant κ": {"bar": "missed, with an error in a change of 37% (45% among films), against a bar of 15% and 90% for predicting no change", "least_change_taken_as_resolved": "57%"}, "Tauc gap": {"bar": "missed, with an error in a change of 23%, against a bar of 9% and 39% for predicting no change", "least_change_taken_as_resolved": "26%"}, "mean bond length": {"bar": "missed, with an error in a change of 2.7% among films, against a bar of 2% and 22% for predicting no change", "least_change_taken_as_resolved": "4%"}, "mean coordination number": {"bar": "missed, with an error in a change of 13% (15% among films), against a bar of 10% and 69% for predicting no change", "least_change_taken_as_resolved": "17%"}}}, "known_limit": "In the comparison with measurements, five of nine films with much La or Zr had a calculated κ of 1.6 to 1.8 times the measured one, though two of LaLuO₃ had a third too little. So a rise in κ that comes from adding either may not be real.", "atoms_in_the_cell": {"La": 10, "O": 70, "Ta": 22}, "density_g_per_cm3": 7.324, "youngs_modulus_gpa": 86.384, "mean_coordination": 6.188, "mean_bond_length_angstrom": 2.163, "formation_energy_ev_per_atom": -3.286, "bulk_modulus_gpa": 78.851, "shear_modulus_gpa": 32.786, "failures": [], "structure_from_the_learned_potential": {"cubic_cell_side_angstrom": 11.402, "positions_angstrom": {"La": [[4.356, 9.746, 11.312], [5.005, 3.082, 3.131], [8.023, 3.277, 0.839], [4.041, 4.149, 10.961], [2.414, 7.439, 2.354], [9.625, 7.671, 1.382], [10.505, 0.023, 2.784], [10.382, 8.061, 8.279], [2.467, 1.269, 8.141], [6.695, 6.418, 8.935]], "O": [[0.276, 6.575, 2.028], [7.185, 1.668, 5.34], [6.117, 6.372, 3.292], [5.088, 11.252, 9.375], [1.251, 1.209, 3.501], [5.76, 11.012, 4.877], [9.666, 2.067, 7.386], [2.507, 11.187, 10.31], [5.752, 8.697, 9.348], [10.062, 8.877, 3.646], [0.215, 4.517, 5.155], [1.812, 6.764, 4.559], [4.508, 8.555, 3.849], [2.402, 5.339, 1.106], [6.116, 2.521, 10.691], [9.613, 3.211, 10.17], [2.043, 8.908, 0.367], [2.737, 10.051, 4.84], [6.908, 11.159, 11.211], [5.606, 10.365, 2.169], [3.895, 0.996, 3.578], [8.663, 3.968, 5.61], [2.405, 5.019, 6.87], [8.844, 9.402, 9.719], [6.815, 10.924, 7.158], [1.06, 8.097, 6.707], [0.904, 0.355, 1.06], [3.133, 10.535, 2.054], [5.847, 4.339, 5.046], [9.269, 0.076, 5.709], [10.801, 0.258, 10.101], [2.971, 3.303, 9.042], [8.992, 0.913, 1.158], [5.344, 6.111, 10.755], [0.579, 9.245, 9.37], [5.191, 4.896, 7.835], [8.771, 9.028, 6.334], [2.701, 5.801, 9.703], [4.505, 7.775, 1.277], [10.304, 7.039, 10.576], [8.836, 6.32, 3.56], [3.318, 2.324, 1.245], [0.527, 2.616, 8.782], [6.468, 1.638, 1.929], [4.218, 11.38, 6.942], [4.378, 2.589, 6.216], [9.007, 6.04, 8.527], [8.115, 11.184, 3.552], [7.583, 3.822, 3.031], [6.255, 1.912, 7.995], [10.658, 9.88, 0.506], [8.369, 9.82, 1.204], [8.447, 0.849, 9.604], [7.892, 5.117, 10.614], [4.451, 6.401, 5.617], [7.391, 6.614, 5.663], [7.339, 8.809, 4.308], [1.48, 2.195, 6.091], [5.762, 8.604, 6.516], [0.418, 4.65, 10.538], [7.428, 7.254, 0.844], [3.44, 9.165, 7.934], [1.162, 10.923, 7.17], [2.908, 3.78, 4.295], [10.423, 6.889, 5.847], [10.356, 2.088, 4.283], [0.594, 3.558, 2.42], [5.59, 4.537, 1.386], [9.918, 4.951, 0.835], [0.294, 5.817, 7.971]], "Ta": [[1.58, 4.696, 8.9], [0.996, 10.177, 10.876], [9.123, 7.769, 4.808], [7.734, 10.428, 5.44], [7.226, 11.335, 1.873], [4.306, 10.524, 3.7], [4.266, 4.625, 6.317], [1.213, 2.996, 4.497], [0.845, 6.097, 5.951], [5.846, 6.465, 1.173], [10.299, 1.849, 9.157], [2.394, 0.928, 2.034], [0.52, 4.911, 1.189], [2.16, 9.562, 6.59], [9.706, 5.313, 10.154], [6.537, 1.061, 9.715], [9.094, 2.069, 5.611], [9.069, 10.689, 10.954], [7.603, 4.987, 4.449], [5.268, 9.754, 7.911], [5.615, 1.197, 6.389], [5.763, 7.519, 4.811]]}}, "structure_relaxed_by_dft": {"cubic_cell_side_angstrom": 11.374, "positions_angstrom": {"La": [[4.345, 9.735, 11.29], [4.994, 3.078, 3.095], [8.013, 3.276, 0.811], [4.038, 4.138, 10.917], [2.433, 7.424, 2.349], [9.621, 7.65, 1.374], [10.464, 0.004, 2.811], [10.355, 8.075, 8.25], [2.472, 1.252, 8.126], [6.671, 6.418, 8.877]], "O": [[0.299, 6.572, 2.013], [7.208, 1.616, 5.326], [6.12, 6.341, 3.271], [5.053, 11.256, 9.338], [1.244, 1.194, 3.536], [5.746, 10.985, 4.861], [9.682, 2.077, 7.375], [2.504, 11.203, 10.326], [5.75, 8.695, 9.37], [10.041, 8.883, 3.639], [0.182, 4.519, 5.126], [1.761, 6.778, 4.544], [4.509, 8.528, 3.805], [2.425, 5.316, 1.122], [6.085, 2.536, 10.638], [9.613, 3.205, 10.151], [2.042, 8.887, 0.386], [2.761, 9.996, 4.871], [6.88, 11.14, 11.17], [5.572, 10.345, 2.157], [3.878, 1.004, 3.565], [8.628, 3.966, 5.623], [2.375, 5.047, 6.871], [8.815, 9.374, 9.675], [6.787, 10.867, 7.131], [1.08, 8.032, 6.759], [0.88, 0.347, 1.08], [3.078, 10.512, 2.081], [5.831, 4.297, 5.022], [9.311, 0.083, 5.663], [10.781, 0.236, 10.105], [2.994, 3.297, 8.99], [8.973, 0.895, 1.139], [5.343, 6.083, 10.713], [0.602, 9.246, 9.35], [5.164, 4.907, 7.772], [8.755, 9.022, 6.333], [2.675, 5.8, 9.687], [4.526, 7.763, 1.263], [10.307, 7.026, 10.539], [8.822, 6.311, 3.55], [3.322, 2.334, 1.233], [0.552, 2.613, 8.814], [6.448, 1.637, 1.899], [4.212, 11.333, 6.923], [4.335, 2.566, 6.227], [8.965, 6.094, 8.497], [8.085, 11.157, 3.53], [7.594, 3.793, 3.016], [6.282, 1.9, 7.937], [10.627, 9.837, 0.522], [8.324, 9.773, 1.185], [8.439, 0.848, 9.581], [7.888, 5.074, 10.538], [4.392, 6.349, 5.51], [7.365, 6.598, 5.649], [7.307, 8.806, 4.323], [1.433, 2.208, 6.115], [5.673, 8.505, 6.54], [0.437, 4.631, 10.535], [7.45, 7.197, 0.805], [3.401, 9.179, 8.01], [1.126, 10.898, 7.146], [2.9, 3.786, 4.34], [10.39, 6.897, 5.848], [10.339, 2.126, 4.246], [0.643, 3.528, 2.417], [5.606, 4.514, 1.36], [9.903, 4.965, 0.813], [0.219, 5.742, 7.98]], "Ta": [[1.572, 4.672, 8.87], [0.992, 10.168, 10.873], [9.093, 7.765, 4.8], [7.738, 10.44, 5.419], [7.201, 11.301, 1.847], [4.275, 10.491, 3.688], [4.22, 4.592, 6.263], [1.187, 2.993, 4.503], [0.829, 6.089, 5.95], [5.859, 6.442, 1.159], [10.289, 1.828, 9.149], [2.37, 0.955, 2.045], [0.537, 4.896, 1.188], [2.151, 9.527, 6.62], [9.712, 5.305, 10.09], [6.519, 1.068, 9.671], [9.099, 2.08, 5.603], [9.045, 10.661, 10.92], [7.585, 4.97, 4.429], [5.244, 9.722, 7.911], [5.594, 1.183, 6.346], [5.734, 7.494, 4.805]]}}, "run_times": ["melt and quench on the learned potential PET-MAD-S 1.6 (with VASP's single points, to correct its pressure), 6 runs (101 to 102 atoms): 5,634 to 8,722 s each on 4 vCPUs (AMD EPYC, Intel Xeon).", "r²SCAN+rVV10 relaxation in VASP, 6 runs (101 to 102 atoms): 868 to 3,429 s each on 16 vCPUs (AMD EPYC, Intel Xeon).", "r²SCAN response to a field in VASP, 4 runs (101 to 102 atoms): 1,602 to 4,340 s each on 16 vCPUs (AMD EPYC, Intel Xeon).", "r²SCAN+rVV10 force constants in VASP, 4 runs (101 to 102 atoms): 733 to 1,393 s each on 16 vCPUs (AMD EPYC, Intel Xeon).", "r²SCAN+rVV10 elastic constants in VASP, 6 runs (101 to 102 atoms): 1,187 to 3,000 s each on 16 vCPUs (AMD EPYC, Intel Xeon).", "HSE06 levels in VASP, 4 runs (101 to 102 atoms): 436 to 730 s each on 16 vCPUs (AMD EPYC).", "r²SCAN optical spectrum in VASP, 4 runs (101 to 102 atoms): 725 to 1,648 s each on 16 vCPUs (AMD EPYC)."]}